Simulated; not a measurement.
{"formula": "Rb5LiNiSi2O8", "space_group": "C2/c", "property": "lattice thermal conductivity", "of": {"temperature_K": 600}, "method": {"name": "the phonons' Boltzmann equation with three-phonon, four-phonon and isotope scattering, and wave-like tunnelling between branches, on forces from r²SCAN+U", "program": "The DFT code, phono3py 4.13 and FourPhonon 1.3, with our own scripts for the force constants", "known_error": "In our tests near 300 K, some in PBEsol, crystals that were too anharmonic for this method or had imaginary modes came out at 0.3 to 4 times the measured value."}, "notes": ["An element's sites are numbered in the order in which the structure lists them.", "Wavevectors q are in the reciprocal axes of the conventional cell.", "The remaining notes are on the crystal's structure and ground state.", "In a compound of low-spin Fe, Co or Ni without moments, the gap in r²SCAN+U can be too wide as well as too narrow."], "caution": "Some of these results are doubtful; see the notes after them.", "values": {"conductivity_W_per_m_K": null}, "structure": {"cell": {"a": 8.6, "b": 10.26, "c": 13.777, "beta": 101.47}, "sites": [["Rb", "4e", 0, 0.1323, 0.25], ["Rb", "8f", 0.1065, 0.352, 0.5723], ["Rb", "8f", 0.2251, 0.1839, 0.85], ["Li", "4e", 0, 0.4583, 0.25], ["Ni", "4a", 0, 0, 0], ["Si", "8f", 0.2484, 0.4692, 0.3694], ["O", "8f", 0.0694, 0.0898, 0.6211], ["O", "8f", 0.1115, 0.3598, 0.3671], ["O", "8f", 0.1953, 0.4438, 0.77], ["O", "8f", 0.216, 0.0562, 0.0269]], "relaxed_in": "r²SCAN+U (U = 2.4 eV on Ni)", "starting_structure": "a measured one from the Crystallography Open Database"}, "ground_state": {"method": "r²SCAN+U", "program": "dft", "energy_above_hull_meV_per_atom": 19, "magnetic_order": "none"}, "notes_on_the_results": {"notes": ["The conductivity isn't settled, since at 600 K the calculated widths of its phonons are on average 11.3% of their frequencies, and we trust this perturbation theory only up to 8%. Without four-phonon scattering, whose calculated rates are unsure once they are so high, the mean width would be 6.2%. The fitted force constants give no imaginary phonon.", "The solution itself came to 0.67 W/(m K), as a mean over directions. That and the figures below may be far off, and count as no values. In our tests, crystals that were too anharmonic mostly came out at 0.4 to 0.9 times their measured conductivities, but CuI at 4 times. The force constants were fitted to the forces in 70 randomly displaced supercells, with Born charges found by perturbation theory with r²SCAN+U.", "By direction, the solution came to 0.83 W/(m K) along a, 0.42 along b and 0.63 along c, and its principal values are 0.42, 0.43 and 1.17. The lowest lies along b.", "The heat capacity is 2.17 MJ/(m³ K). In displacements as large as classical thermal motion's, the cubic forces are 25% of the harmonic ones. The strongest bonds set that figure, which says little of a loosely held atom. Over all the modes, most of which carry little heat, the phonons' widths are on average 11.3% of their frequencies, and would be 6.2% without four-phonon scattering. Four-phonon collisions make 30% of the scattering of those that carry the heat.", "Half of the heat is carried by phonons below 95 cm⁻¹, and nine tenths below 524, in a spectrum that reaches 982 and whose widest gap runs from 658 to 804. Half is carried by free paths of over 0.91 nm, in modes that hold 2.9% of the heat capacity. Half is carried by phonons that are faster than 1.8 km/s, and half by those that live longer than 0.49 ps. These medians follow whichever modes still carry the heat, so more scattering can raise them. Those figures are of the mean over directions. In the worst one, half of the heat is carried by modes that hold 0.30% of the heat capacity, and the carriers' velocities have a median component that way of 1.3 km/s, and their lifetimes a median of 1.1 ps. In the best, those are 2.8%, 1.7 km/s and 0.33 ps.", "By frequency, in steps of 100 cm⁻¹ from zero, the shares of the heat are 51, 8, 19, 7, 4 and 9%, with 2% above 600. By branch, counted from the lowest at each wavevector, the first 6 carry 12, 15, 5, 1, 2 and 1%, and the other 96 together 65%.", "These are the 8 modes with the largest shares of the heat on this mesh of 150 wavevectors, each with its number of equivalent wavevectors, its frequency, speed and lifetime, and their joint share: branch 2 at q = (1/5, 0, 0), ×2, 17 cm⁻¹, 2.8 km/s, 4.8 ps, 2.9%; branch 1 at q = (0, 1/5, 1/3), ×4, 20 cm⁻¹, 1.9 km/s, 4.7 ps, 2.4%; branch 2 at q = (0, 1/5, 0), ×2, 14 cm⁻¹, 2.1 km/s, 7.1 ps, 2.0%; branch 2 at q = (1/5, 1/5, −1/3), ×4, 24 cm⁻¹, 2.0 km/s, 3.5 ps, 1.8%; branch 2 at q = (1/5, 1/5, 0), ×4, 29 cm⁻¹, 2.4 km/s, 2.5 ps, 1.8%; branch 1 at q = (1/5, 1/5, 0), ×4, 18 cm⁻¹, 1.9 km/s, 3.8 ps, 1.6%; branch 2 at q = (0, 0, 1/3), ×2, 23 cm⁻¹, 2.5 km/s, 3.1 ps, 1.6%; branch 3 at q = (1/5, 0, 0), ×2, 34 cm⁻¹, 3.2 km/s, 1.4 ps, 1.2%. The modes nearest Γ also stand for the longer waves that the mesh misses, so their shares, and those of the lowest frequencies, depend on the mesh. The four-phonon rates are sampled at random, so the lifetime and share of a mode that is scattered mostly that way can be far off.", "It would be 22% higher without four-phonon scattering, the same with one isotope of each element, and the same by relaxation times. Tunnelling between modes gives 66% of it, or 0.45 W/(m K), which is left out of the shares of the heat above. Our own correction for the longest sound waves, which phono3py's mesh samples poorly, gives 3% of the conductivity. In grains of 100 nm, whose walls scatter every phonon, it is 0.67 W/(m K), or 100% as much. That includes 0.45 W/(m K) of tunnelling, which was calculated again with the walls' scattering added to the modes' widths. Of the heat in those grains, tunnelling aside, half is carried below 101 cm⁻¹ and nine tenths below 526, and the lowest three branches carry 30%. With tunnelling, the conductivity within such a grain is 0.82 W/(m K) along a, 0.41 along b and 0.62 along c. Tunnelling isn't calculated again for the mean values without four-phonon scattering and with one isotope of each element, but is held at 0.45 W/(m K).", "By the fitted force constants, the lowest optical mode at Γ is 33 cm⁻¹, with 79% of its kinetic energy on Rb (66% on Rb2) and 11% on O; and the lowest mode of the waves that double the cell, at q = (0, 0, 1/2), is 21 cm⁻¹, moving the atoms mostly along b, with 67% of its kinetic energy on Rb (29% on Rb2 and 26% on Rb3) and 17% on O. Under 40 cm⁻¹ the fit can be off by tens of cm⁻¹, and can hide a weak instability. A mode can be low because its atoms are heavy, so these shares needn't show which atom is held most loosely.", "At 600 K its phonons are strongly damped. Heat then also shifts their frequencies, which is left out, and can change the value by a third or more.", "A separate calculation of its harmonic spectrum, by frozen waves, found no imaginary mode at its own wavevectors."]}, "run_times": {"this_property": ["Drawing of randomly displaced supercells: 4 s on 4 vCPUs (Intel Xeon).", "r²SCAN+U single point, 74 runs: from 7 s (102 atoms, 2 k-points) to 93 s (170 atoms, 6 k-points) on 16 vCPUs, summing to 33 min.", "r²SCAN+U DFPT permittivity and Born charges with their ground state (34 atoms, 30 k-points, further k-points of its own for the field's response): 67 s on 16 vCPUs (Intel Xeon).", "phono3py and FourPhonon, phonon Boltzmann transport with three-phonon scattering and randomly sampled four-phonon processes, after a fit of force constants to given forces (34 atoms, 150 three-phonon q-points): 16 min on 16 vCPUs (AMD EPYC).", "Together these used 13 vCPU-hours."]}}